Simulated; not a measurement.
{"formula": "Co3O2(BO3)", "space_group": "Pbam", "property": "infrared spectrum", "method": {"name": "r²SCAN+U (U = 2.3 eV on Co), from the harmonic vibrations at Γ and the Born charges, with those charges from Berry phases, and with the electronic permittivity in HSE06", "program": "dft", "known_error": "In our tests of r²SCAN on 200 measured infrared and Raman lines of 41 crystals, half of the frequencies were within 1.6% and nine in ten within 7%, soft ones worst, but no intensity was compared with a measurement; none of those tests was on a magnet."}, "notes": ["In our tests HSE06's electronic permittivity was 5% below the measured one in MnO, and 7 to 25% below PBEsol+U's in four oxides.", "By symmetry, the optical modes are 16Ag + 16B1g + 8B2g + 8B3g, seen in Raman spectra alone; 9B1u + 19B2u + 19B3u, seen in infrared spectra alone; and 10Au, seen in neither.", "Only a few kinds of bond are examined in naming a mode's motion, so it may also stretch others.", "The lines are at their harmonic, transverse frequencies. Stability away from Γ wasn't calculated. Intensities are areas, averaged over directions and for a mole of the formula as it's written. A relative one has the largest as 100, and is null where symmetry forbids the line. Brackets give the direction of the field that is absorbed. Only the main shares of the kinetic energy are given.", "The remaining notes are on the crystal's structure and ground state.", "In our tests on oxides, the gap in r²SCAN with a U missed measured ones by 0.5 eV on average, and was about as often too wide as too narrow.", "r²SCAN+U can choose the wrong magnetic order, or give one to a crystal that really has none."], "structure": {"cell": {"a": 9.318, "b": 12.009, "c": 2.962}, "sites": [["Co", "2a", 0, 0, 0], ["Co", "2d", 0, 0.5, 0.5], ["Co", "4g", 0.2428, 0.3878, 0], ["Co", "4h", 0.0029, 0.7762, 0.5], ["B", "4g", 0.235, 0.6394, 0], ["O", "4g", 0.1189, 0.1415, 0], ["O", "4g", 0.1586, 0.5403, 0], ["O", "4g", 0.1608, 0.7388, 0], ["O", "4h", 0.1165, 0.3585, 0.5], ["O", "4h", 0.1249, 0.9194, 0.5]], "relaxed_in": "r²SCAN+U (U = 2.3 eV on Co)", "starting_structure": "a measured one from the Crystallography Open Database"}, "values": {"infrared_active_lines": 47, "strongest_line_cm-1": 1218, "its_intensity_km_per_mol": 1702, "total_intensity_km_per_mol": 6364, "highest_polar_longitudinal_frequency_cm-1": 1364, "lines": [{"frequency_cm-1": 69, "symmetry": "Au", "relative_intensity": null, "raman_active": false, "kinetic_energy": "Co 72%, O 27%"}, {"frequency_cm-1": 75, "symmetry": "B2g", "relative_intensity": null, "raman_active": true, "kinetic_energy": "Co 64%, O 34%"}, {"frequency_cm-1": 109, "symmetry": "B3g", "relative_intensity": null, "raman_active": true, "kinetic_energy": "Co 65%, O 35%"}, {"frequency_cm-1": 119, "symmetry": "B2u (∥ b)", "relative_intensity": 0, "raman_active": false, "kinetic_energy": "Co 76%, O 23%"}, {"frequency_cm-1": 121, "symmetry": "Au", "relative_intensity": null, "raman_active": false, "kinetic_energy": "Co 77%, O 23%"}, {"frequency_cm-1": 128, "symmetry": "Ag", "relative_intensity": null, "raman_active": true, "kinetic_energy": "Co 72%, O 24%"}, {"frequency_cm-1": 135, "symmetry": "B1u (∥ c)", "relative_intensity": 0, "raman_active": false, "kinetic_energy": "Co 83%, O 17%"}, {"frequency_cm-1": 144, "symmetry": "B3u (∥ a)", "relative_intensity": 0, "raman_active": false, "kinetic_energy": "Co 88%"}, {"frequency_cm-1": 148, "symmetry": "B3g", "relative_intensity": null, "raman_active": true, "kinetic_energy": "Co 63%, O 33%"}, {"frequency_cm-1": 158, "symmetry": "B2u (∥ b)", "relative_intensity": 0, "raman_active": false, "kinetic_energy": "Co 92%"}, {"frequency_cm-1": 159, "symmetry": "B1u (∥ c)", "relative_intensity": 0, "raman_active": false, "kinetic_energy": "Co 93%"}, {"frequency_cm-1": 161, "symmetry": "Au", "relative_intensity": null, "raman_active": false, "kinetic_energy": "Co 94%"}, {"frequency_cm-1": 163, "symmetry": "Ag", "relative_intensity": null, "raman_active": true, "kinetic_energy": "Co 72%, O 25%"}, {"frequency_cm-1": 166, "symmetry": "B3u (∥ a)", "relative_intensity": 0, "raman_active": false, "kinetic_energy": "Co 88%"}, {"frequency_cm-1": 167, "symmetry": "B2u (∥ b)", "relative_intensity": 0, "raman_active": false, "kinetic_energy": "Co 80%, O 17%"}, {"frequency_cm-1": 171, "symmetry": "Ag", "relative_intensity": null, "raman_active": true, "kinetic_energy": "Co 66%, O 30%"}, {"frequency_cm-1": 176, "symmetry": "B2g", "relative_intensity": null, "raman_active": true, "kinetic_energy": "Co 67%, O 30%"}, {"frequency_cm-1": 185, "symmetry": "B1g", "relative_intensity": null, "raman_active": true, "kinetic_energy": "Co 88%"}, {"frequency_cm-1": 191, "symmetry": "B3u (∥ a)", "relative_intensity": 0, "raman_active": false, "kinetic_energy": "Co 85%"}, {"frequency_cm-1": 194, "symmetry": "Au", "relative_intensity": null, "raman_active": false, "kinetic_energy": "Co 77%, O 21%"}, {"frequency_cm-1": 196, "symmetry": "B1g", "relative_intensity": null, "raman_active": true, "kinetic_energy": "Co 82%, O 16%"}, {"frequency_cm-1": 201, "symmetry": "B3u (∥ a)", "relative_intensity": 0, "raman_active": false, "kinetic_energy": "Co 90%"}, {"frequency_cm-1": 206, "symmetry": "B1u (∥ c)", "relative_intensity": 0, "raman_active": false, "kinetic_energy": "Co 81%, O 19%"}, {"frequency_cm-1": 226, "symmetry": "B3u (∥ a)", "relative_intensity": 0, "raman_active": false, "kinetic_energy": "Co 80%, O 17%"}, {"frequency_cm-1": 246, "symmetry": "B2g", "relative_intensity": null, "raman_active": true, "kinetic_energy": "O 96%", "motion": "turns BO₃ groups"}, {"frequency_cm-1": 250, "symmetry": "B1g", "relative_intensity": null, "raman_active": true, "kinetic_energy": "Co 72%, O 27%"}, {"frequency_cm-1": 252, "symmetry": "B3g", "relative_intensity": null, "raman_active": true, "kinetic_energy": "O 77%"}, {"frequency_cm-1": 252, "symmetry": "B2u (∥ b)", "relative_intensity": 4, "raman_active": false, "kinetic_energy": "Co 85%"}, {"frequency_cm-1": 256, "symmetry": "B2u (∥ b)", "relative_intensity": 0, "raman_active": false, "kinetic_energy": "Co 81%, O 16%"}, {"frequency_cm-1": 259, "symmetry": "Au", "relative_intensity": null, "raman_active": false, "kinetic_energy": "O 69%, B 19%", "motion": "shifts BO₃ groups"}, {"frequency_cm-1": 273, "symmetry": "B1u (∥ c)", "relative_intensity": 4, "raman_active": false, "kinetic_energy": "O 85%", "motion": "turns BO₃ groups"}, {"frequency_cm-1": 276, "symmetry": "B2u (∥ b)", "relative_intensity": 0, "raman_active": false, "kinetic_energy": "Co 86%"}, {"frequency_cm-1": 279, "symmetry": "B2g", "relative_intensity": null, "raman_active": true, "kinetic_energy": "O 60%, Co 24%, B 16%", "motion": "shifts BO₃ groups"}, {"frequency_cm-1": 288, "symmetry": "B3u (∥ a)", "relative_intensity": 1, "raman_active": false, "kinetic_energy": "Co 84%"}, {"frequency_cm-1": 292, "symmetry": "B3g", "relative_intensity": null, "raman_active": true, "kinetic_energy": "O 85%", "motion": "turns BO₃ groups"}, {"frequency_cm-1": 297, "symmetry": "B1g", "relative_intensity": null, "raman_active": true, "kinetic_energy": "Co 91%"}, {"frequency_cm-1": 298, "symmetry": "Ag", "relative_intensity": null, "raman_active": true, "kinetic_energy": "Co 78%, O 22%"}, {"frequency_cm-1": 306, "symmetry": "B2u (∥ b)", "relative_intensity": 0, "raman_active": false, "kinetic_energy": "Co 76%, O 23%"}, {"frequency_cm-1": 313, "symmetry": "Au", "relative_intensity": null, "raman_active": false, "kinetic_energy": "O 75%, Co 24%", "motion": "turns BO₃ groups"}, {"frequency_cm-1": 320, "symmetry": "Ag", "relative_intensity": null, "raman_active": true, "kinetic_energy": "O 67%, Co 23%", "motion": "shifts BO₃ groups"}, {"frequency_cm-1": 325, "symmetry": "B1g", "relative_intensity": null, "raman_active": true, "kinetic_energy": "O 81%", "motion": "shifts BO₃ groups"}, {"frequency_cm-1": 326, "symmetry": "B1u (∥ c)", "relative_intensity": 10, "raman_active": false, "kinetic_energy": "O 60%, Co 22%, B 18%", "motion": "shifts BO₃ groups"}, {"frequency_cm-1": 327, "symmetry": "B2u (∥ b)", "relative_intensity": 1, "raman_active": false, "kinetic_energy": "O 55%, Co 37%"}, {"frequency_cm-1": 328, "symmetry": "B3u (∥ a)", "relative_intensity": 5, "raman_active": false, "kinetic_energy": "O 68%, Co 18%", "motion": "shifts BO₃ groups"}, {"frequency_cm-1": 331, "symmetry": "B1u (∥ c)", "relative_intensity": 0, "raman_active": false, "kinetic_energy": "O 83%, Co 16%", "motion": "turns BO₃ groups"}, {"frequency_cm-1": 333, "symmetry": "B3g", "relative_intensity": null, "raman_active": true, "kinetic_energy": "O 76%, Co 22%", "motion": "turns BO₃ groups"}, {"frequency_cm-1": 343, "symmetry": "B3u (∥ a)", "relative_intensity": 19, "raman_active": false, "kinetic_energy": "Co 77%, O 21%"}, {"frequency_cm-1": 345, "symmetry": "B2g", "relative_intensity": null, "raman_active": true, "kinetic_energy": "O 83%", "motion": "turns BO₃ groups"}, {"frequency_cm-1": 347, "symmetry": "B1g", "relative_intensity": null, "raman_active": true, "kinetic_energy": "O 85%", "motion": "shifts BO₃ groups"}, {"frequency_cm-1": 359, "symmetry": "B3u (∥ a)", "relative_intensity": 1, "raman_active": false, "kinetic_energy": "O 69%, Co 26%"}, {"frequency_cm-1": 360, "symmetry": "Au", "relative_intensity": null, "raman_active": false, "kinetic_energy": "O 83%, Co 17%", "motion": "turns BO₃ groups"}, {"frequency_cm-1": 369, "symmetry": "B1g", "relative_intensity": null, "raman_active": true, "kinetic_energy": "O 83%", "motion": "stretches Co–O"}, {"frequency_cm-1": 376, "symmetry": "Ag", "relative_intensity": null, "raman_active": true, "kinetic_energy": "O 55%, Co 37%", "motion": "shifts BO₃ groups"}, {"frequency_cm-1": 388, "symmetry": "Ag", "relative_intensity": null, "raman_active": true, "kinetic_energy": "O 95%", "motion": "turns BO₃ groups"}, {"frequency_cm-1": 390, "symmetry": "B2u (∥ b)", "relative_intensity": 10, "raman_active": false, "kinetic_energy": "O 70%, Co 27%", "motion": "stretches Co–O"}, {"frequency_cm-1": 401, "symmetry": "B3u (∥ a)", "relative_intensity": 2, "raman_active": false, "kinetic_energy": "O 71%, Co 24%", "motion": "stretches Co–O"}, {"frequency_cm-1": 405, "symmetry": "B2u (∥ b)", "relative_intensity": 12, "raman_active": false, "kinetic_energy": "O 65%, Co 29%", "motion": "stretches Co–O"}, {"frequency_cm-1": 419, "symmetry": "B1g", "relative_intensity": null, "raman_active": true, "kinetic_energy": "O 97%", "motion": "stretches Co–O"}, {"frequency_cm-1": 433, "symmetry": "B2g", "relative_intensity": null, "raman_active": true, "kinetic_energy": "O 99%", "motion": "stretches Co–O"}, {"frequency_cm-1": 443, "symmetry": "B3g", "relative_intensity": null, "raman_active": true, "kinetic_energy": "O 96%", "motion": "stretches Co–O"}, {"frequency_cm-1": 449, "symmetry": "B1u (∥ c)", "relative_intensity": 8, "raman_active": false, "kinetic_energy": "O 98%", "motion": "stretches Co–O"}, {"frequency_cm-1": 449, "symmetry": "Ag", "relative_intensity": null, "raman_active": true, "kinetic_energy": "O 87%", "motion": "stretches Co–O"}, {"frequency_cm-1": 458, "symmetry": "B2u (∥ b)", "relative_intensity": 6, "raman_active": false, "kinetic_energy": "O 86%", "motion": "stretches Co–O"}, {"frequency_cm-1": 460, "symmetry": "Au", "relative_intensity": null, "raman_active": false, "kinetic_energy": "O 95%", "motion": "stretches Co–O"}, {"frequency_cm-1": 464, "symmetry": "B3u (∥ a)", "relative_intensity": 0, "raman_active": false, "kinetic_energy": "O 79%, Co 20%", "motion": "stretches Co–O"}, {"frequency_cm-1": 497, "symmetry": "B3g", "relative_intensity": null, "raman_active": true, "kinetic_energy": "O 75%, Co 25%", "motion": "stretches Co–O"}, {"frequency_cm-1": 510, "symmetry": "B2g", "relative_intensity": null, "raman_active": true, "kinetic_energy": "O 74%, Co 25%", "motion": "stretches Co–O"}, {"frequency_cm-1": 513, "symmetry": "Au", "relative_intensity": null, "raman_active": false, "kinetic_energy": "O 78%, Co 22%", "motion": "stretches Co–O"}, {"frequency_cm-1": 516, "symmetry": "B2u (∥ b)", "relative_intensity": 10, "raman_active": false, "kinetic_energy": "O 80%, Co 19%", "motion": "stretches Co–O"}, {"frequency_cm-1": 518, "symmetry": "Ag", "relative_intensity": null, "raman_active": true, "kinetic_energy": "O 84%", "motion": "stretches Co–O"}, {"frequency_cm-1": 520, "symmetry": "B3u (∥ a)", "relative_intensity": 26, "raman_active": false, "kinetic_energy": "O 77%, Co 23%", "motion": "stretches Co–O"}, {"frequency_cm-1": 525, "symmetry": "B1u (∥ c)", "relative_intensity": 47, "raman_active": false, "kinetic_energy": "O 77%, Co 23%", "motion": "stretches Co–O"}, {"frequency_cm-1": 538, "symmetry": "B1g", "relative_intensity": null, "raman_active": true, "kinetic_energy": "O 79%, Co 18%", "motion": "stretches Co–O"}, {"frequency_cm-1": 546, "symmetry": "B3u (∥ a)", "relative_intensity": 0, "raman_active": false, "kinetic_energy": "O 84%", "motion": "stretches Co–O"}, {"frequency_cm-1": 549, "symmetry": "B2u (∥ b)", "relative_intensity": 4, "raman_active": false, "kinetic_energy": "O 82%, Co 16%", "motion": "stretches Co–O"}, {"frequency_cm-1": 555, "symmetry": "Ag", "relative_intensity": null, "raman_active": true, "kinetic_energy": "O 90%", "motion": "stretches Co–O"}, {"frequency_cm-1": 572, "symmetry": "B1g", "relative_intensity": null, "raman_active": true, "kinetic_energy": "O 88%", "motion": "stretches Co–O"}, {"frequency_cm-1": 610, "symmetry": "Ag", "relative_intensity": null, "raman_active": true, "kinetic_energy": "O 91%", "motion": "stretches Co–O"}, {"frequency_cm-1": 628, "symmetry": "B2u (∥ b)", "relative_intensity": 4, "raman_active": false, "kinetic_energy": "O 92%", "motion": "stretches Co–O"}, {"frequency_cm-1": 630, "symmetry": "B1g", "relative_intensity": null, "raman_active": true, "kinetic_energy": "O 85%", "motion": "stretches Co–O"}, {"frequency_cm-1": 631, "symmetry": "B3u (∥ a)", "relative_intensity": 6, "raman_active": false, "kinetic_energy": "O 90%", "motion": "stretches Co–O"}, {"frequency_cm-1": 649, "symmetry": "B3u (∥ a)", "relative_intensity": 0, "raman_active": false, "kinetic_energy": "O 92%", "motion": "bends BO₃ groups"}, {"frequency_cm-1": 650, "symmetry": "B1g", "relative_intensity": null, "raman_active": true, "kinetic_energy": "O 92%", "motion": "bends BO₃ groups"}, {"frequency_cm-1": 655, "symmetry": "Ag", "relative_intensity": null, "raman_active": true, "kinetic_energy": "O 93%", "motion": "bends BO₃ groups"}, {"frequency_cm-1": 655, "symmetry": "B2u (∥ b)", "relative_intensity": 0, "raman_active": false, "kinetic_energy": "O 87%", "motion": "bends BO₃ groups"}, {"frequency_cm-1": 656, "symmetry": "Ag", "relative_intensity": null, "raman_active": true, "kinetic_energy": "O 88%", "motion": "bends BO₃ groups"}, {"frequency_cm-1": 665, "symmetry": "B3u (∥ a)", "relative_intensity": 1, "raman_active": false, "kinetic_energy": "O 90%", "motion": "bends BO₃ groups"}, {"frequency_cm-1": 668, "symmetry": "B2u (∥ b)", "relative_intensity": 0, "raman_active": false, "kinetic_energy": "O 90%", "motion": "bends BO₃ groups"}, {"frequency_cm-1": 674, "symmetry": "B3g", "relative_intensity": null, "raman_active": true, "kinetic_energy": "B 77%, O 23%", "motion": "bends BO₃ groups"}, {"frequency_cm-1": 675, "symmetry": "B1g", "relative_intensity": null, "raman_active": true, "kinetic_energy": "O 92%", "motion": "bends BO₃ groups"}, {"frequency_cm-1": 675, "symmetry": "B2g", "relative_intensity": null, "raman_active": true, "kinetic_energy": "B 77%, O 23%", "motion": "bends BO₃ groups"}, {"frequency_cm-1": 676, "symmetry": "Au", "relative_intensity": null, "raman_active": false, "kinetic_energy": "B 77%, O 23%", "motion": "bends BO₃ groups"}, {"frequency_cm-1": 678, "symmetry": "B1u (∥ c)", "relative_intensity": 12, "raman_active": false, "kinetic_energy": "B 75%, O 25%", "motion": "bends BO₃ groups"}, {"frequency_cm-1": 952, "symmetry": "B2u (∥ b)", "relative_intensity": 0, "raman_active": false, "kinetic_energy": "O 98%", "motion": "stretches B–O symmetrically"}, {"frequency_cm-1": 955, "symmetry": "Ag", "relative_intensity": null, "raman_active": true, "kinetic_energy": "O 99%", "motion": "stretches B–O symmetrically"}, {"frequency_cm-1": 959, "symmetry": "B1g", "relative_intensity": null, "raman_active": true, "kinetic_energy": "O 99%", "motion": "stretches B–O symmetrically"}, {"frequency_cm-1": 961, "symmetry": "B3u (∥ a)", "relative_intensity": 0, "raman_active": false, "kinetic_energy": "O 99%", "motion": "stretches B–O symmetrically"}, {"frequency_cm-1": 1218, "symmetry": "B2u (∥ b)", "relative_intensity": 100, "raman_active": false, "kinetic_energy": "B 75%, O 24%", "motion": "stretches B–O antisymmetrically"}, {"frequency_cm-1": 1238, "symmetry": "Ag", "relative_intensity": null, "raman_active": true, "kinetic_energy": "B 74%, O 26%", "motion": "stretches B–O antisymmetrically"}, {"frequency_cm-1": 1272, "symmetry": "B3u (∥ a)", "relative_intensity": 13, "raman_active": false, "kinetic_energy": "B 74%, O 26%", "motion": "stretches B–O antisymmetrically"}, {"frequency_cm-1": 1291, "symmetry": "B1g", "relative_intensity": null, "raman_active": true, "kinetic_energy": "B 73%, O 27%", "motion": "stretches B–O antisymmetrically"}, {"frequency_cm-1": 1304, "symmetry": "B3u (∥ a)", "relative_intensity": 60, "raman_active": false, "kinetic_energy": "B 74%, O 26%", "motion": "stretches B–O antisymmetrically"}, {"frequency_cm-1": 1310, "symmetry": "Ag", "relative_intensity": null, "raman_active": true, "kinetic_energy": "B 74%, O 26%", "motion": "stretches B–O antisymmetrically"}, {"frequency_cm-1": 1331, "symmetry": "B2u (∥ b)", "relative_intensity": 2, "raman_active": false, "kinetic_energy": "B 73%, O 27%", "motion": "stretches B–O antisymmetrically"}, {"frequency_cm-1": 1347, "symmetry": "B1g", "relative_intensity": null, "raman_active": true, "kinetic_energy": "B 72%, O 28%", "motion": "stretches B–O antisymmetrically"}]}, "ground_state": {"method": "r²SCAN+U", "program": "dft", "energy_above_hull_meV_per_atom": 27, "magnetic_order": "ferrimagnetic"}, "notes_on_the_results": {"notes": ["The Born charges, as means over directions and each element's atoms, are 2.40 for Co, 2.31 for B and −1.90 for O. A line's dipole needn't follow from the mean Born charges, since their principal values run from 1.71 to 3.67 for Co, from 0.75 to 3.39 for B and from −2.88 to −1.12 for O."]}, "run_times": {"this_property": ["r²SCAN+U finite-difference Γ-point phonons with their ground state (36 atoms, 60 k-points, spin-polarised): 32 min on 16 vCPUs (AMD EPYC).", "r²SCAN+U single point with Berry-phase polarisation, 37 runs (36 atoms, 120 k-points, spin-polarised): 40 s to 2.6 min each on 16 vCPUs (AMD EPYC), summing to 69 min.", "HSE06 single point (36 atoms, 12 k-points, spin-polarised): 9.9 min on 16 vCPUs (AMD EPYC).", "HSE06 DFPT permittivity and Born charges with their ground state (36 atoms, 12 k-points, further k-points of its own for the field's response, spin-polarised): 15 min on 32 vCPUs (AMD EPYC).", "Together these used 38 vCPU-hours."]}}